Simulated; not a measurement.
{"formula": "LaSiBO5", "space_group": "P3_1", "property": "piezoelectric response", "method": {"name": "r²SCAN, from the Berry phases and stresses of strained cells, the Born charges and the vibrations at Γ, at 0 K", "program": "dft", "known_error": "In our tests of r²SCAN on three crystals like wurtzite, d₃₃ was 2 to 20% from the measured one, and a soft crystal's coefficients, or those whose electrons' and atoms' parts largely cancel, can be much further off."}, "notes": ["The coefficients are the independent ones of one domain, in Voigt's notation, with x along a and y in the plane of a and b. e is for a held strain, and d for a free crystal.", "The remaining notes are on the crystal's structure and ground state.", "The gap in r²SCAN is typically 20 to 30% too narrow, by our tests."], "caution": "The crystal's structure or ground state is in some doubt; see the notes after the results.", "structure": {"cell": {"a": 6.89, "c": 6.738}, "sites": [["La", "3a", -0.0008, 0.4093, 0], ["Si", "3a", -0.002, 0.4135, 0.5016], ["B", "3a", 0.1011, 0.1133, 0.3123], ["O", "3a", -0.0513, 0.9476, 0.4518], ["O", "3a", 0.1348, 0.6068, 0.6611], ["O", "3a", 0.1532, 0.3465, 0.361], ["O", "3a", 0.3324, 0.1414, 0.3137], ["O", "3a", 0.5458, 0.3987, 0.6716]], "relaxed_in": "r²SCAN", "starting_structure": "a measured one from the Crystallography Open Database"}, "values": {"largest_longitudinal_e_C_per_m2": 0.37, "largest_longitudinal_d_pC_per_N": 3.6, "largest_shear_d_pC_per_N": 6.2, "size_of_hydrostatic_d_pC_per_N": 2.0, "largest_longitudinal_g_mV_m_per_N": 33.6, "largest_thickness_coupling_k2_percent": 0.6, "largest_shear_thickness_coupling_k2_percent": 2.1, "largest_clamped_film_e31f_C_per_m2": 0.6, "largest_harvesting_figure_GPa": 3.5, "e_C_per_m2": {"e11": 0.26, "e14": 0.05, "e15": 0.07, "e22": 0.0, "e31": 0.4, "e33": -0.31}, "d_pC_per_N": {"d11": 1.8, "d14": 1.0, "d15": 1.2, "d22": 0.0, "d31": 2.8, "d33": -3.6}, "elastic_constants_GPa": {"C11": 225, "C12": 78.8, "C13": 123, "C33": 275, "C44": 70.1, "C14": -3.9, "C15": -2.6}}, "ground_state": {"method": "r²SCAN", "program": "dft", "energy_above_hull_meV_per_atom": 0, "magnetic_order": "none"}, "notes_on_the_results": {"notes": ["The longitudinal e is largest in size along (x, y, z) = (0.94, 0.00, 0.34), at +0.37 C/m². Of that, −0.21 comes from the electrons with the atoms held, and +0.58 from the atoms' shifts, to which the vibration at 178 cm⁻¹ (54% O and 37% La, by kinetic energy) gives +0.33.", "A plate's most nearly longitudinal thickness vibration has a coupling k² of up to 0.6%, with the plate's normal along (x, y, z) = (0.96, 0.00, 0.30). Along it, the static permittivity with the cell held is 10.6, and the stiffness against stretching is 229 GPa. A shear thickness vibration's k² is up to 2.1%, with the normal along (x, y, z) = (−0.28, 0.59, 0.76). Its motion is along (x, y, z) = (−0.53, 0.61, −0.59), with an e of 0.37 C/m² in size and a stiffness at zero field of 62.0 GPa. The static permittivity along that normal is 11.2.", "In a film that its substrate holds in the plane, the transverse coefficient e₃₁,f, which is the charge on its faces for a stretch in the plane, is up to 0.60 C/m² in size, with the film's normal along (x, y, z) = (−0.36, 0.00, 0.93). With that normal, e₃₁,f is +0.60 C/m² for a stretch along (x, y, z) = (−0.03, 1.00, −0.01), against +0.30 for one across that. Of the +0.60, −0.16 comes from the electrons with the atoms held, and +0.76 from the atoms' shifts, to which the vibration at 77 cm⁻¹ (60% La and 37% O, by kinetic energy) gives +0.42. The harvesting figure e₃₁,f²/ε is up to 3.5 GPa, with the normal along (x, y, z) = (−0.38, 0.00, 0.92), where the film's relative permittivity is 11.7.", "In size, the largest longitudinal d is 3.6 pC/N, along c. The largest voltage coefficient g of a plate with electrodes on its faces, which is d over the free crystal's permittivity, both along its normal, is 33.6 mV m/N, along c. The largest shear coefficient of any cut is 6.2 pC/N in size, with the field along (x, y, z) = (0.60, 0.00, 0.80), and the shear in a plane that contains the field. The hydrostatic coefficient, which is the polarisation that an equal pressure on all sides gives, is 2.0 pC/N in size. For a field along the polar axis, in whichever sense gives the larger result, the least of the three principal strain coefficients is −2.8 pC/N.", "The remaining notes are on the crystal's structure and ground state.", "The crystal's relaxation moved far from the starting structure."]}, "run_times": {"this_property": ["r²SCAN DFPT Γ-point phonons, permittivity and Born charges with their ground state (24 atoms, 4×4×4 k-mesh, further k-points of its own for the field's response): 64 s on 16 vCPUs (AMD EPYC).", "r²SCAN single point with Berry-phase polarisation (24 atoms, 4×4×4 k-mesh): 42 s on 4 vCPUs (AMD EPYC).", "r²SCAN single point with Berry-phase polarisation, 4 runs (24 atoms, 4×4×4 k-mesh): 30 to 35 s each on 16 vCPUs (AMD EPYC), summing to 2.1 min.", "Together these used 54 vCPU-minutes."]}}